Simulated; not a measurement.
{"formula": "La2VN3", "space_group": "C2/c", "property": "relaxed structure and formation energy", "method": {"name": "r²SCAN", "program": "dft", "known_error": "On compounds other than oxides and halides in our tests, it missed measured formation enthalpies by 0.06 eV per atom and volumes by 1.6% on average. Its competing phases and elements may have used any of our builds. Put on one zero, their energies agreed within 0.13 meV per atom in nine of ten, but about one magnetic run in fifty ended in another state."}, "notes": ["A learned potential took the relaxation's first steps, and DFT finished it. No distortion of lower symmetry was looked for, except any that an order of spins or orbitals brings, so the crystal may be unstable against one.", "The hull is built from a list of measured and predicted phases of these elements, in the same method. Most of those were relaxed by a learned potential and then loosely by DFT, which in a few left the potential's cell as it was.", "In our tests the cohesive energies of 22 transition metals missed by 0.4 eV per atom on average, and a compound carries its elements' errors in proportion.", "The states at the Fermi level are averaged over about 0.1 eV.", "A label such as La1 counts that element's sites, in the structure's order.", "The formation energy is relative to double hcp La, bcc V and N₂ molecules."], "values": {"formation_energy_eV_per_atom": -1.508, "energy_above_hull_meV_per_atom": 0, "cohesive_energy_eV_per_atom": 5.99, "band_gap_eV": 0.0, "states_at_fermi_level_per_eV_per_atom": 0.3, "unenhanced_sommerfeld_coefficient_mJ_per_K2_per_mol_of_atoms": 0.71, "density_g_per_cm3": 6.74, "volume_Å3_per_atom": 15.22, "magnetic_order": "none", "dimensions_of_bonding": 3, "is_polar": false, "nearest_neighbours_Å": {"V–N": 1.84, "La–N": 2.55}, "neighbours": {"La1": "7 N at 2.56 to 2.91 Å, 4 V at 3.12 to 3.56 Å and 9 La at 3.33 to 3.99 Å", "La2": "7 N at 2.55 to 2.84 Å, 4 V at 3.17 to 3.33 Å and 9 La at 3.55 to 4.09 Å", "V": "4 N at 1.84 to 1.99 Å, 1 V at 2.86 Å and 8 La at 3.12 to 3.56 Å", "N1": "2 V at 1.99 Å (92° apart) and 4 La (2 at 2.56 and 2 at 2.66 Å)", "N2": "2 V at 1.88 Å (179° apart) and 4 La (2 at 2.70 and 2 at 2.79 Å)", "N3 and N4": "1 V at 1.84 to 1.90 Å and 5 La at 2.55 to 2.91 Å"}, "lowest_mixture_of_other_formulas": [{"formula": "La3V2N6", "space_group": "I4/mmm", "share_of_atoms": 0.458, "formation_energy_eV_per_atom": -1.533, "structure_is_from": "the Materials Project"}, {"formula": "LaN", "space_group": "I4mm", "share_of_atoms": 0.417, "formation_energy_eV_per_atom": -1.531, "structure_is_from": "our own calculations"}, {"formula": "V2N", "space_group": "P-31m", "share_of_atoms": 0.125, "formation_energy_eV_per_atom": -1.094, "structure_is_from": "the Materials Project"}], "energy_above_that_mixture_meV_per_atom": -31}, "structure": {"cell": {"a": 5.434, "b": 11.089, "c": 12.153, "beta": 93.9}, "sites": [["La", "8f", 0.2247, 0.1992, 0.3504], ["La", "8f", 0.2363, 0.1101, 0.9257], ["V", "8f", 0.2116, 0.4997, 0.3266], ["N", "4e", 0, 0.3743, 0.25], ["N", "4e", 0, 0.9979, 0.25], ["N", "8f", 0.1991, 0.3361, 0.8702], ["N", "8f", 0.2422, 0.09, 0.5462]], "relaxed_in": "r²SCAN", "before_relaxation": {"source": "a guess, made by putting other elements into another crystal's structure, and relaxing or resizing it with learned potentials", "space_group": "C2/c", "cell": {"a": 5.491, "b": 11.062, "c": 12.161, "beta": 93.35}, "sites": [["La", "8f", 0.226, 0.1989, 0.3517], ["La", "8f", 0.2348, 0.1105, 0.9279], ["V", "8f", 0.2164, 0.4977, 0.3288], ["N", "4e", 0, 0.3831, 0.25], ["N", "4e", 0, 0.9951, 0.25], ["N", "8f", 0.1966, 0.3356, 0.867], ["N", "8f", 0.2393, 0.0904, 0.543]]}}, "notes_on_the_results": {"notes": ["Through its 7 N, La1 shares faces with 2 La, edges with 7 La and 3 V, and corners with 5 La and 3 V. Through its 7 N, La2 shares a face with 1 La, edges with 8 La and 4 V, and corners with 7 La and 1 V. Through its 4 N, V shares edges with 7 La, and corners with 4 La and 2 V (V–N–V 92 to 179°).", "The LaN in the mixture lies 12 meV per atom below a measured form, which is in space group Fm-3m (COD 1537959).", "Learned potentials relaxed some other structures of this formula and put them higher, and DFT didn't calculate them, so one may still be lower. The nearest is in space group Cmce, and is estimated to lie about 35 meV per atom higher.", "The relaxed crystal is itself among the listed phases, one built by analogy with a form of Sr₂VN₃.", "No lower state came from starting with parallel or opposed spins. The first, coarse run had moments, which died in the relaxation."]}, "run_times": {"relaxation_and_ground_state": ["The learned potential PET-OMat, first guess at the structure, which DFT may not use (24 atoms): 8 s on 4 vCPUs (AMD EPYC).", "r²SCAN single point, 12 runs: from 11 s (24 atoms, 30 k-points, spin-polarised) to 55 s (48 atoms, 64 k-points, spin-polarised, light settings) on 16 vCPUs (AMD EPYC), summing to 6.1 min.", "r²SCAN relaxation, 2 runs (24 atoms, 147 k-points, spin-polarised, 9 steps): 1.9 to 2.0 min each on 16 vCPUs (AMD EPYC).", "r²SCAN single point with band energies (24 atoms, 147 k-points, bands at 187 k-points): 63 s on 16 vCPUs (AMD EPYC).", "Together these used 3.0 vCPU-hours."]}}